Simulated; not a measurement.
{"formula": "Ti3SnN", "space_group": "Cmcm", "property": "relaxed structure and formation energy", "method": {"name": "r²SCAN", "program": "dft", "known_error": "On compounds other than oxides and halides in our tests, it missed measured formation enthalpies by 0.06 eV per atom and volumes by 1.6% on average. Its competing phases and elements may have used any of our builds. Put on one zero, their energies agreed within 0.13 meV per atom in nine of ten, but about one magnetic run in fifty ended in another state."}, "notes": ["A learned potential took the relaxation's first steps, and DFT finished it. No distortion of lower symmetry was looked for, except any that an order of spins or orbitals brings, so the crystal may be unstable against one.", "The values with spin–orbit coupling rest on a further run, with no atom moved. All the others leave it out.", "The hull is built from a list of measured and predicted phases of these elements, in the same method. Most of those were relaxed by a learned potential and then loosely by DFT, which in a few left the potential's cell as it was.", "In our tests the cohesive energies of 22 transition metals missed by 0.4 eV per atom on average, and a compound carries its elements' errors in proportion.", "The states at the Fermi level are averaged over about 0.1 eV.", "A label such as Ti1 counts that element's sites, in the structure's order.", "The formation energy is relative to ω-Ti (lower in r²SCAN than its usual form), grey Sn and N₂ molecules.", "Our list of phases has no other structure of this formula, so none was compared."], "structure": {"cell": {"a": 3.125, "b": 11.364, "c": 8.417}, "sites": [["Ti", "4c", 0, 0.0304, 0.25], ["Ti", "8f", 0, 0.3845, 0.036], ["Sn", "4c", 0, 0.7444, 0.25], ["N", "4a", 0, 0, 0]], "relaxed_in": "r²SCAN", "before_relaxation": {"source": "a calculated one, made by putting other elements into a structure from the Materials Project or the Crystallography Open Database and relaxing it with the learned potential PET-OMat", "space_group": "Cmcm", "cell": {"a": 3.161, "b": 11.347, "c": 8.452}, "sites": [["Ti", "4c", 0, 0.0285, 0.25], ["Ti", "8f", 0, 0.3837, 0.0388], ["Sn", "4c", 0, 0.7426, 0.25], ["N", "4a", 0, 0, 0]]}}, "values": {"formation_energy_eV_per_atom": -1.076, "energy_above_hull_meV_per_atom": 0, "cohesive_energy_eV_per_atom": 5.5, "band_gap_eV": 0.0, "states_at_fermi_level_per_eV_per_atom": 0.62, "unenhanced_sommerfeld_coefficient_mJ_per_K2_per_mol_of_atoms": 1.46, "density_g_per_cm3": 6.14, "volume_Å3_per_atom": 14.95, "magnetic_order": "none", "formation_energy_with_spin_orbit_eV_per_atom": -1.077, "band_gap_with_spin_orbit_eV": 0.0, "states_at_fermi_level_with_spin_orbit_per_eV_per_atom": 0.62, "dimensions_of_bonding": 3, "is_polar": false, "nearest_neighbours_Å": {"Ti–N": 2.06, "Ti–Sn": 2.82}, "neighbours": {"Ti1": "2 N at 2.13 Å (161° apart), 3 Sn (2 at 2.89 and 1 at 3.25 Å) and 10 Ti (4 at 2.90, 4 at 3.03 and 2 at 3.13 Å)", "Ti2": "2 N at 2.06 Å (98° apart), 9 Ti at 2.69 to 3.49 Å and 3 Sn (1 at 2.82 and 2 at 2.87 Å)", "Sn": "9 Ti (8 at 2.82 to 2.89 and 1 at 3.25 Å) and 2 Sn at 3.13 Å", "N": "6 Ti (4 at 2.06 and 2 at 2.13 Å) [NTi₆ octahedron, angles 82 to 98°]"}, "lowest_mixture_of_other_formulas": [{"formula": "Ti6Sn2N", "space_group": "P-3m1", "share_of_atoms": 0.45, "formation_energy_eV_per_atom": -0.766, "structure_is_from": "OQMD"}, {"formula": "Ti6N5", "space_group": "C2/m", "share_of_atoms": 0.33, "formation_energy_eV_per_atom": -1.854, "structure_is_from": "Alexandria"}, {"formula": "Ti6Sn5", "space_group": "P6_3/mmc", "share_of_atoms": 0.22, "formation_energy_eV_per_atom": -0.397, "structure_is_from": "the Materials Project"}], "energy_above_that_mixture_meV_per_atom": -32}, "notes_on_the_results": {"notes": ["The relaxed crystal is itself among the listed phases, one from OQMD.", "No lower state came from starting with parallel or opposed spins."]}, "run_times": {"relaxation_and_ground_state": ["r²SCAN single point, 11 runs: from 9 s (10 atoms, 81 k-points, spin-polarised) to 80 s (20 atoms, 120 k-points, spin-polarised, light settings) on 4 vCPUs, summing to 5.2 min.", "r²SCAN relaxation (10 atoms, 288 k-points, 6 steps): 16 s on 4 vCPUs (AMD EPYC 9R45).", "r²SCAN relaxation (10 atoms, 648 k-points, 4 steps): 4 s on one H100 GPU.", "r²SCAN single point with band energies (10 atoms, 320 k-points, bands at 286 k-points): 22 s on 4 vCPUs (AMD EPYC 9R45).", "r²SCAN single point with density of states (10 atoms, 144 k-points, 1,152-point k-mesh for the density of states): 17 s on 4 vCPUs (Intel Xeon Platinum 8488C).", "r²SCAN+SOC single point with density of states (10 atoms, 144 k-points, 1,152-point k-mesh for the density of states): 3 s on one H100 GPU.", "Together these used 24 vCPU-minutes and 7 s of an H100."]}}